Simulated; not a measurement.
{"formula": "MgRh4", "space_group": "I4/m", "property": "electric field gradients and quadrupole couplings", "method": {"name": "r²SCAN", "program": "dft", "known_error": "In our tests on 74 crystals, 83 quadrupole couplings of various elements lay typically 10% from the measured ones, and within 25% four times in five, though small ones can be far off."}, "notes": ["The gradients are for atoms at rest. Vzz is the tensor's principal value of largest size. A coupling is the size of eQVzz/h, for the isotope's tabulated quadrupole moment Q (Stone, IAEA, INDC(NDS)-0833, 2021)."], "caution": "Some of these results are doubtful; see the notes after them.", "structure": {"cell": {"a": 6.07, "c": 3.832}, "sites": [["Mg", "2a", 0, 0, 0], ["Rh", "8h", 0.1933, 0.4003, 0]], "relaxed_in": "r²SCAN", "starting_structure": "a calculated one from the Alexandria database"}, "values": {"sites": {"Mg": {"Vzz_1e21_V_per_m2": 0.19, "asymmetry": 0.0, "Vzz_axis": "along c", "isotope": "25Mg", "quadrupole_coupling_size_MHz": 0.915, "highest_NQR_line_MHz": 0.275}, "Rh": {"Vzz_1e21_V_per_m2": -2.54, "asymmetry": 0.82}}}, "ground_state": {"method": "r²SCAN", "program": "dft", "energy_above_hull_meV_per_atom": 50, "magnetic_order": "none"}, "notes_on_the_results": {"notes": ["At Rh, a coarser mesh of k-points may change the gradient by up to a quarter, or by 0.04 × 10²¹ V/m² where it is small.", "Where the asymmetry is near 1, Vzz's sign and axis say little."]}, "run_times": {"this_property": ["r²SCAN single point with electric field gradients (5 atoms, 5,625 k-points): 12 s on 16 vCPUs (AMD EPYC).", "r²SCAN single point with electric field gradients (5 atoms, 2,916 k-points): 22 s on 4 vCPUs (AMD EPYC).", "Together these used 4.7 vCPU-minutes."]}}